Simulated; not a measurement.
{"formula": "LiInS2", "space_group": "Pna2_1", "property": "relaxed structure and ground state", "method": {"name": "r²SCAN", "program": "VASP 6.6.1", "in_general": "The crystal is relaxed with density functional theory in VASP, a plane-wave PAW code, using r²SCAN, a meta-GGA functional, with spin. DFT starts from a learned potential's guess (PET-MAD or PET-OMat) where that lies near the starting structure, and from the starting structure too where the guess goes far. A few collinear magnetic orders are tried wherever a moment survives, and the relaxation keeps the starting symmetry unless such an order lowers it. All this is at 0 K, for perfectly ordered crystals, without zero-point energy, spin–orbit coupling, a Hubbard U or long-range dispersion forces. VASP gives the energies, forces and stresses, and our own optimiser moves the atoms and the cell, with the stress corrected for the finite cutoff."}, "values": {"volume_Å3_per_atom": 22.9, "density_g_per_cm3": 3.37, "formation_energy_eV_per_atom": -1.137, "cohesive_energy_eV_per_atom": 3.6, "band_gap_eV": 2.75, "least_direct_gap_eV": 2.75, "magnetic_order": "none"}, "structure": {"cell": {"a": 6.933, "b": 8.092, "c": 6.53}, "sites": [["Li", "4a", 0.0855, 0.1249, 0], ["In", "4a", 0.0815, 0.6258, 0.0014], ["S", "4a", 0.0809, 0.6277, 0.3811], ["S", "4a", 0.0826, 0.1227, 0.3745]], "relaxed_in": "r²SCAN", "starting_structure": "a measured one from the Crystallography Open Database", "before_relaxation": {"space_group": "Pna2_1", "cell": {"a": 6.887, "b": 8.05, "c": 6.474}, "sites": [["Li", "4a", 0.0912, 0.1121, 0], ["In", "4a", 0.0805, 0.6256, 0.0119], ["S", "4a", 0.0802, 0.6296, 0.3923], ["S", "4a", 0.0842, 0.1263, 0.3862]]}}, "measured": ["Measured at an unlisted temperature: a = 6.887 Å, b = 8.050 Å and c = 6.474 Å (Doklady Akademii Nauk SSSR 280, 398, 1985; COD 1508502). The relaxed volume is 2.1% larger. In the measured cell, the relaxed fractional coordinates put every atom within 0.13 Å of its measured place."], "notes_on_the_results": {"notes": ["Relaxed LiInS₂: space group Pna2_1, 16 atoms in the primitive cell, 22.90 Å³ per atom, 3.37 g/cm³", "Neighbours: Li has 4 S (2 at 2.44, 1 at 2.45 and 1 at 2.46 Å) [LiS₄ tetrahedron]. In has 4 S (3 at 2.47 and 1 at 2.48 Å) [InS₄ tetrahedron]. S1 has 2 Li at 2.44 Å and 2 In at 2.47 and 2.48 Å. S2 has 2 Li at 2.45 and 2.46 Å and 2 In at 2.47 Å. The shortest Li–In distance is 3.99 Å.", "Formation energy: −1.137 eV per atom, from bcc Li (space group Im-3m), tetragonal In (space group I4/mmm) and orthorhombic S₈ (space group Fddd).", "Magnetism: no moments survive from a start with parallel spins.", "Band gap (r²SCAN): 2.75 eV, direct, at Γ."]}, "run_times": {"this_calculation": ["VASP, r²SCAN single point (16 atoms, 3×3×3 k-mesh, spin-polarised, light settings): 5.4 min on 4 vCPUs (AMD EPYC).", "VASP, r²SCAN single point (16 atoms, 72 k-points): 2.8 min on 16 vCPUs (Intel Xeon).", "The learned potential PET-OMat, finite-difference Hessian to precondition DFT's relaxation (16 atoms): 9 s on 4 vCPUs (Intel Xeon).", "VASP, r²SCAN relaxation (16 atoms, 3×3×3 k-mesh, 3 steps): 6.2 min on 16 vCPUs (AMD EPYC).", "VASP, r²SCAN single point with band energies (16 atoms, 36 k-points, bands at 70 k-points): 7.8 min on 16 vCPUs (Intel Xeon).", "Together these used 4.9 vCPU-hours."]}}